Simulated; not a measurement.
{"formula": "Mg2In3Ga2", "space_group": "P-1", "property": "orbital make-up of the electronic states", "method": {"name": "r²SCAN, with Löwdin's projections of the states", "program": "our DFT code", "known_error": "In our tests on 61 crystals, our DFT code and VASP agreed within 0.05 eV on a centre and 1 point on a share nine times in ten, but another choice of orbitals often changes a share by 10 to 60% of itself, and typically moves a centre by 0.1 eV, or by 0.3 for an early metal's d and 0.7 for a metal's p."}, "notes": ["Our DFT code projects the states on free atoms' orbitals, made orthogonal by Löwdin's method, and our own script averages over energy, so counts and shares are approximate.", "A shell's centre is the mean energy of the middle 80% of its filled states, over all its element's atoms, and its marks are the means around their 10% and 90% points. Its count includes its share of the bonds, so a formally empty shell has one too.", "Energies are from the Fermi level, and states are counted down to −17 eV. A shell may have gaps between its marks, so its centre is a mean and needn't be a level. Weight in a distant band can pull a mark far out, and the centre too.", "Densities of states are of both spins, and are converged to about 5%, except beside narrow peaks and in dips. Those at the Fermi level are averaged over about 0.1 eV, so beside a steep edge they take in its tail.", "The rest of the states lies in shells that aren't named, such as most elements' outer s, or in no orbital, as between the atoms. Most metals' empty p shells aren't projected on, so their neighbours' counts and shares take in part of that weight.", "These states are calculated without spin–orbit coupling, which would split In 5p."], "caution": "The crystal's structure or ground state is in some doubt; see the notes after the results.", "values": {"filled_shells": {"In 5s": {"electrons_per_atom": 1.2, "centre_eV": -5.38, "lower_mark_eV": -9.0, "upper_mark_eV": -1.5}, "In 5p": {"electrons_per_atom": 2.2, "centre_eV": -3.38, "lower_mark_eV": -7.9, "upper_mark_eV": -0.6}, "Ga 4s": {"electrons_per_atom": 1.3, "centre_eV": -6.45, "lower_mark_eV": -9.3, "upper_mark_eV": -1.9}, "Ga 4p": {"electrons_per_atom": 2.5, "centre_eV": -3.22, "lower_mark_eV": -7.2, "upper_mark_eV": -0.7}}, "states_at_the_fermi_level_per_eV_per_atom": 0.31, "mean_states_per_eV_per_atom_in_ranges_from_the_fermi_level": {"−1.5 to 0 eV": 0.36, "−0.3 to 0 eV": 0.29, "0 to 0.3 eV": 0.35, "0 to 1.5 eV": 0.39}, "shares_at_the_fermi_level_percent": {"In 5p": 42, "Ga 4p": 27, "In 5s": 13, "Ga 4s": 6, "the rest": 12}, "states_at_the_fermi_level_per_eV_per_atom_of_its_element": {"In 5s": 0.092, "In 5p": 0.31, "Ga 4s": 0.065, "Ga 4p": 0.3}}, "structure": {"cell": {"a": 5.279, "b": 5.804, "c": 5.525, "alpha": 104.04, "beta": 101, "gamma": 75.87}, "sites": [["Mg", "2i", 0.5136, 0.8002, 0.7196], ["In", "1a", 0, 0, 0], ["In", "2i", 0.0245, 0.2776, 0.6007], ["Ga", "2i", 0.4464, 0.6779, 0.1807]], "relaxed_in": "r²SCAN", "starting_structure": "a calculated one from the Alexandria database"}, "ground_state": {"method": "r²SCAN", "program": "our DFT code", "energy_above_hull_meV_per_atom": 69, "magnetic_order": "none"}, "notes_on_the_results": {"notes": ["Within 1.5 eV of the Fermi level the density of states, per eV and atom and averaged over about 0.1 eV, is highest (0.42) at the lower end of that range. Within 1.5 eV of the Fermi level it is lowest (0.29) at −0.10 eV.", "The remaining notes are on the crystal's structure and ground state.", "The crystal's relaxation moved far from the starting structure."]}, "run_times": {"this_property": ["Our DFT code, r²SCAN single point with density of states (7 atoms, 7×7×7 k-mesh, 2,028-point k-mesh for the density of states): 40 s on 16 vCPUs (AMD EPYC)."]}}